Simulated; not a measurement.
{"formula": "Ca2Y2Au3", "space_group": "R-3m", "property": "plasma frequency and Fermi velocity", "method": {"name": "r²SCAN", "program": "The DFT code and BoltzTraP2 26.3.1", "known_error": "In our tests on 28 metals, its plasma frequencies missed the measured ones by 13% in the median and were mostly too high, most of all in the magnets Fe and FeSn, at 1.7 and 2.6 times the measured."}, "notes": ["BoltzTraP2 interpolated the bands from 826 irreducible k-points. The sums over the Fermi surface are at 300 K, without spin–orbit coupling. The plasma frequency is Drude's, unscreened. All electrons are taken to have one mean free path λ, which isn't calculated. Correlations that make electrons heavier are left out."], "structure": {"cell": {"a": 5.057, "c": 24.834}, "sites": [["Ca", "6c", 0, 0, 0.3733], ["Y", "6c", 0, 0, 0.123], ["Au", "3a", 0, 0, 0], ["Au", "6c", 0, 0, 0.2402]], "relaxed_in": "r²SCAN", "starting_structure": "a calculated one from the Alexandria database"}, "values": {"plasma_frequency_eV": 3.47, "rms_fermi_velocity_1e5_m_per_s": 4.08, "resistivity_times_mean_free_path_1e-16_ohm_m2": 18.0, "lowest_plasma_frequency_eV": 3.0, "highest_plasma_frequency_eV": 4.25, "resistivity_times_mean_free_path_along_best_axis_1e-16_ohm_m2": 12.4, "resistivity_times_mean_free_path_along_worst_axis_1e-16_ohm_m2": 23.2}, "ground_state": {"method": "r²SCAN", "program": "dft", "energy_above_hull_meV_per_atom": 97, "magnetic_order": "none"}, "notes_on_the_results": {"notes": ["The plasma frequency is 3.00 eV in the ab plane and 4.25 along c, with a root mean square of 3.47. On their own k-mesh, these sums have 0.72 states per eV and atom at the Fermi level.", "The resistivity times λ is 23.2 × 10⁻¹⁶ Ω m² in the ab plane and 12.4 along c, with a harmonic mean of 18.0."]}, "run_times": {"this_property": ["r²SCAN single point with band energies, 2 runs (7 atoms, 256 k-points): 18 s (bands at 58 k-points) and 30 s (bands at 132 k-points) on 4 vCPUs (Intel Xeon).", "r²SCAN single point with band energies, 5 runs (7 atoms, 256 k-points): from 6 s (bands at 320 k-points) to 21 s (bands at 826 k-points) on 16 vCPUs, summing to 56 s.", "BoltzTraP2, band interpolation and Boltzmann transport, 4 runs (7 atoms, 5 bands): from 3 s (58 irreducible k-points) to 8 s (826 irreducible k-points) on 4 vCPUs (AMD EPYC), summing to 19 s.", "Together these used 19 vCPU-minutes."]}}